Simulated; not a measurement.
{"material": "amorphous SiO₂/largely crystalline HfO₂ with an oxide layer of 75% Nb and 25% Th", "family": "dipole layers between amorphous silica and largely crystalline hafnia", "design": {"dopant": "Nb", "codopant": "Th", "share": 25}, "added_cations_1e14_per_cm2": {"Nb": 5.44, "Th": 1.81}, "method": "Learned potentials made this structure. NEP89 quenched the two films, and PET-MAD relaxed them, and then, with every mass set to 25 u, melted the middle of the stack at 5000 K, held it at 3200 K for 4.5 ps, cooled it to 1400 K in 9 ps and then to 100 K, and relaxed it. r²SCAN at 500 eV (PAW, Γ point, dipole correction) then relaxed it for up to 12 steps, towards 0.12 eV/Å. Atoms tagged 0 stayed where the potentials put them, and those tagged 2 moved as one body. The undoped stacks' and crystalline oxides' values were calculated beforehand in the DFT code, with the same PAW files. A threshold shift is the vacuum step of a blank, which is the same stack with a layer of HfO₂, less this stack's.", "check_against_measurements": "This method missed its check: for six elements, differences between mean shifts were 0.32 V off, where 0.25 was allowed and predicting no change gives 0.44. That supports a large change's direction, and not its size. The other quantities are unchecked. No measured shift was compared for Nb. No measured shift was compared for Th.", "limits": "There is no silicon channel, gate metal or fixed charge, and the layer was put at the interface by hand. The potentials have no explicit long-range electrostatics. PET-MAD's energies favour large dipoles more than r²SCAN's do, so it probably exaggerates differences between layers. The slab's free faces can set its gap. The melt's height is fixed by an assumed volume for each oxide, which the added thickness mostly repeats.", "note": "This is one small glass. Its step scatters from glass to glass by 0.6 to 1.2 V, depending on the layer, so only the mean of many is a prediction. A state's shares are as the DFT code divides it among the atoms, and another division would give other shares.", "zero_of_the_shifts": "The blank only adds HfO₂ to HfO₂, which should shift nothing, yet its vacuum step lies 0.26 ± 0.05 V from that of the stack with no layer, for an unknown cause. So the zero of these shifts is unsure by about that much, and those from the blank were mostly more negative than the measured ones. This layer's mean shift is negative from the blank and positive from the stack with no layer, so the calculation doesn't show which way it moves a threshold.", "threshold_shift_of_all_cells_V": {"mean": -0.131, "standard_error": 0.058, "cells": 126, "mean_from_the_stack_with_no_layer": 0.15}, "r2SCAN": {"vacuum_step_hafnia_less_silica_eV": -1.928, "slab_gap_eV": 3.504, "highest_filled_state_shares": {"O": 0.94, "Si": 0.0, "Hf": 0.05, "Nb": 0.0, "Th": 0.0}, "lowest_empty_state_shares": {"O": 0.35, "Si": 0.02, "Hf": 0.03, "Nb": 0.6, "Th": 0.01}, "threshold_shift_V": 0.033, "largest_force_left_eV_per_angstrom": 0.096, "dopants": {"Nb": {"effective_coordination_number": 4.87, "oxygen_bond_angstrom": 1.936, "share_of_its_oxygens_on_Si": 0.3, "share_of_its_oxygens_on_Hf": 0.59}, "Th": {"effective_coordination_number": 5.41, "oxygen_bond_angstrom": 2.326, "share_of_its_oxygens_on_Si": 0.31, "share_of_its_oxygens_on_Hf": 0.69}}, "Si_O_Si_bridges": 39, "oxygens_on_one_Si": 18, "O_O_bonds": 0}, "structure_from_the_learned_potentials": {"cell_angstrom": [10.5, 10.5, 30.0], "elements": "O O O O Si Si O Si Si Si Si O O Si O O O O Si O O O Si O O O Si Si O Si Si Si Si O O O O Si O O O Si O Si O O O O Si O O O O O O Si Si O Si O O O O O Si O O O O Si O O Hf O O O O O O O O O O O O O O Hf O Hf O Hf O O Hf O O O O O Hf Hf O Hf O O O O O Hf O Hf Hf Hf O Hf O Hf O Hf O O O O O O Hf Hf Hf O Hf O O O Hf Hf Hf O O O O Hf Hf O Nb O O Nb O O O O O Nb O O Th O O Nb O Nb Nb O O O O O Th O O", "tags": "111001101011111101001001001001000101011101111011100000110100111010100101112111121122211222112212121121212222222112221212121211122212112121121112111111111111111111111111111", "positions_angstrom": [[1.113, 0.909, 14.233], [9.016, 7.727, 19.5], [1.624, 4.398, 15.648], [1.158, 9.436, 7.386], [10.282, 9.322, 8.192], [7.552, 9.172, 15.638], [2.679, 0.535, 10.614], [3.871, 9.848, 6.7], [0.158, 0.871, 12.96], [7.702, 5.45, 6.651], [3.891, 0.181, 9.592], [2.335, 6.554, 13.543], [0.045, 5.902, 13.541], [3.434, 0.959, 20.491], [3.574, 9.028, 12.5], [7.916, 9.38, 14.079], [6.388, 6.367, 6.452], [0.321, 9.841, 12.406], [8.786, 3.986, 9.044], [4.925, 8.612, 6.53], [10.258, 4.468, 9.481], [4.45, 1.598, 9.021], [5.206, 7.167, 7.213], [8.755, 8.43, 11.694], [5.641, 7.363, 8.778], [8.546, 9.056, 5.612], [1.182, 6.239, 12.411], [4.771, 2.083, 7.508], [7.656, 3.997, 5.917], [1.308, 4.374, 9.923], [1.164, 9.407, 5.774], [3.706, 4.853, 8.108], [9.131, 0.048, 6.015], [4.78, 4.944, 9.327], [3.899, 6.18, 7.173], [7.913, 3.522, 10.328], [9.299, 10.493, 7.645], [7.1, 4.224, 11.567], [6.204, 8.576, 12.292], [6.591, 2.324, 14.724], [9.624, 7.906, 7.731], [10.288, 8.772, 11.307], [8.833, 8.655, 16.508], [7.654, 8.289, 12.876], [4.954, 9.788, 10.408], [0.422, 7.996, 5.366], [1.93, 2.897, 9.958], [7.755, 6.92, 13.689], [5.434, 6.272, 10.005], [3.931, 3.467, 7.276], [6.352, 2.299, 7.376], [4.395, 0.877, 6.465], [0.125, 0.099, 5.308], [2.744, 9.601, 5.515], [7.753, 5.475, 16.21], [2.203, 1.964, 11.229], [9.46, 7.758, 6.096], [0.743, 7.486, 11.488], [7.792, 2.586, 6.722], [8.871, 6.288, 5.876], [8.128, 4.384, 12.795], [4.461, 7.139, 10.972], [6.625, 5.686, 10.946], [8.246, 1.367, 5.733], [4.778, 8.632, 11.544], [8.867, 2.793, 7.934], [3.25, 2.533, 12.322], [2.251, 5.004, 8.807], [7.91, 5.144, 8.257], [2.95, 0.909, 17.495], [3.472, 9.816, 8.288], [10.414, 9.347, 9.801], [9.931, 0.665, 20.513], [9.045, 4.772, 18.418], [1.474, 9.472, 24.689], [6.71, 4.153, 19.568], [9.349, 3.437, 15.02], [2.945, 6.319, 16.546], [3.905, 8.428, 15.536], [6.717, 5.974, 24.692], [4.479, 8.195, 18.417], [4.15, 3.771, 14.945], [1.789, 7.722, 22.872], [9.532, 9.477, 24.639], [9.528, 5.981, 24.646], [6.996, 0.735, 18.693], [0.097, 2.836, 20.148], [5.569, 0.724, 24.26], [4.319, 4.231, 22.679], [8.161, 5.977, 23.17], [8.283, 9.835, 20.988], [7.204, 7.529, 20.246], [4.319, 0.724, 22.674], [7.045, 4.226, 22.876], [3.391, 4.257, 16.912], [7.044, 0.725, 22.876], [3.084, 5.634, 21.088], [4.275, 5.984, 24.637], [3.285, 9.868, 21.016], [5.348, 3.163, 17.331], [5.573, 4.226, 24.263], [6.634, 0.532, 20.634], [7.043, 7.726, 22.878], [1.759, 4.225, 20.158], [1.792, 0.724, 22.872], [9.571, 0.726, 22.686], [9.531, 2.475, 24.64], [6.718, 9.476, 24.692], [1.79, 4.228, 22.866], [2.907, 9.473, 23.156], [4.276, 9.477, 24.629], [0.386, 7.729, 20.318], [9.068, 6.814, 17.62], [0.326, 0.724, 24.267], [9.57, 4.228, 22.687], [5.569, 7.725, 24.264], [2.466, 2.364, 16.992], [0.327, 4.225, 24.267], [5.44, 6.451, 20.48], [0.324, 7.723, 24.27], [0.5, 9.608, 20.928], [1.473, 5.97, 24.69], [8.152, 2.221, 20.988], [1.474, 2.478, 24.683], [2.039, 10.322, 16.728], [2.729, 2.376, 21.064], [4.912, 4.555, 20.6], [2.91, 5.976, 23.158], [8.159, 9.476, 23.168], [4.276, 2.476, 24.628], [8.995, 4.206, 20.398], [6.718, 2.475, 24.687], [10.177, 5.964, 16.071], [2.668, 0.792, 19.066], [8.161, 2.475, 23.166], [0.131, 9.675, 17.046], [2.908, 2.477, 23.154], [3.726, 4.156, 19.121], [8.067, 5.904, 21.124], [9.572, 7.722, 22.686], [0.238, 5.545, 20.522], [3.99, 7.976, 20.413], [8.766, 5.387, 14.35], [4.318, 7.724, 22.676], [4.759, 7.446, 16.796], [9.085, 1.239, 13.235], [10.134, 0.328, 18.58], [1.462, 6.409, 15.286], [1.498, 5.042, 11.392], [1.472, 4.459, 18.212], [2.222, 7.642, 19.769], [7.117, 6.645, 18.392], [5.183, 5.513, 17.044], [6.266, 1.478, 17.186], [0.314, 7.957, 18.057], [7.772, 2.828, 17.111], [2.695, 9.798, 14.291], [4.33, 0.936, 14.21], [0.698, 1.863, 11.831], [8.402, 1.812, 14.882], [9.692, 1.028, 16.07], [4.708, 2.641, 13.629], [6.854, 4.559, 17.639], [4.531, 0.659, 17.164], [6.396, 8.173, 16.098], [5.872, 9.134, 20.518], [4.943, 1.515, 20.245], [7.204, 0.23, 16.002], [0.136, 3.272, 16.937], [1.009, 8.252, 15.384], [5.866, 3.356, 12.19]]}, "structure_after_r2SCAN": {"cell_angstrom": [10.5, 10.5, 30.0], "elements": "O O O O Si Si O Si Si Si Si O O Si O O O O Si O O O Si O O O Si Si O Si Si Si Si O O O O Si O O O Si O Si O O O O Si O O O O O O Si Si O Si O O O O O Si O O O O Si O O Hf O O O O O O O O O O O O O O Hf O Hf O Hf O O Hf O O O O O Hf Hf O Hf O O O O O Hf O Hf Hf Hf O Hf O Hf O Hf O O O O O O Hf Hf Hf O Hf O O O Hf Hf Hf O O O O Hf Hf O Nb O O Nb O O O O O Nb O O Th O O Nb O Nb Nb O O O O O Th O O", "tags": "111001101011111101001001001001000101011101111011100000110100111010100101112111121122211222112212121121212222222112221212121211122212112121121112111111111111111111111111111", "positions_angstrom": [[1.03, 0.975, 14.151], [8.909, 7.729, 19.429], [1.535, 4.421, 15.58], [1.158, 9.436, 7.386], [10.282, 9.322, 8.192], [7.469, 9.13, 15.553], [2.645, 0.516, 10.569], [3.871, 9.848, 6.7], [0.071, 0.866, 12.888], [7.702, 5.45, 6.651], [3.889, 0.179, 9.583], [2.245, 6.605, 13.489], [0.005, 5.797, 13.503], [3.37, 0.996, 20.434], [3.474, 9.0, 12.436], [7.924, 9.347, 14.018], [6.388, 6.367, 6.452], [0.267, 9.798, 12.421], [8.786, 3.986, 9.044], [4.925, 8.612, 6.53], [10.243, 4.494, 9.48], [4.45, 1.598, 9.021], [5.206, 7.167, 7.213], [8.652, 8.52, 11.575], [5.641, 7.363, 8.778], [8.546, 9.056, 5.612], [1.11, 6.206, 12.368], [4.771, 2.083, 7.508], [7.656, 3.997, 5.917], [1.294, 4.365, 9.894], [1.164, 9.407, 5.774], [3.706, 4.853, 8.108], [9.131, 0.048, 6.015], [4.782, 4.937, 9.319], [3.899, 6.18, 7.173], [7.901, 3.512, 10.318], [9.299, 10.493, 7.645], [7.036, 4.178, 11.538], [6.118, 8.559, 12.33], [6.473, 2.263, 14.768], [9.624, 7.906, 7.731], [10.22, 8.772, 11.275], [8.728, 8.635, 16.464], [7.613, 8.296, 12.798], [4.944, 9.793, 10.416], [0.422, 7.996, 5.366], [1.859, 2.867, 9.878], [7.804, 6.897, 13.538], [5.42, 6.268, 9.999], [3.931, 3.467, 7.276], [6.352, 2.299, 7.376], [4.395, 0.877, 6.465], [0.125, 0.099, 5.308], [2.744, 9.601, 5.515], [7.657, 5.462, 16.128], [2.117, 1.934, 11.149], [9.46, 7.758, 6.096], [0.59, 7.429, 11.458], [7.792, 2.586, 6.722], [8.871, 6.288, 5.876], [8.019, 4.295, 12.808], [4.429, 7.128, 10.948], [6.591, 5.663, 10.955], [8.246, 1.367, 5.733], [4.718, 8.622, 11.53], [8.867, 2.793, 7.934], [3.12, 2.547, 12.256], [2.251, 5.004, 8.807], [7.91, 5.144, 8.257], [2.849, 0.937, 17.414], [3.472, 9.816, 8.288], [10.433, 9.369, 9.796], [9.881, 0.677, 20.453], [8.961, 4.772, 18.343], [1.355, 9.5, 24.614], [6.597, 4.194, 19.483], [9.273, 3.392, 14.979], [2.865, 6.345, 16.458], [3.788, 8.51, 15.52], [6.598, 6.002, 24.616], [4.45, 8.226, 18.336], [4.042, 3.734, 14.864], [1.67, 7.75, 22.797], [9.413, 9.505, 24.564], [9.41, 6.009, 24.571], [6.856, 0.765, 18.536], [0.006, 2.882, 20.043], [5.45, 0.752, 24.185], [4.2, 4.26, 22.604], [8.042, 6.006, 23.094], [8.22, 9.901, 20.897], [7.098, 7.527, 20.15], [4.2, 0.752, 22.599], [6.926, 4.254, 22.801], [3.304, 4.278, 16.822], [6.925, 0.754, 22.8], [2.975, 5.635, 21.017], [4.156, 6.012, 24.562], [3.204, 9.902, 20.945], [5.236, 3.195, 17.23], [5.454, 4.254, 24.188], [6.583, 0.575, 20.472], [6.924, 7.754, 22.803], [1.663, 4.264, 20.07], [1.673, 0.752, 22.796], [9.452, 0.754, 22.61], [9.412, 2.504, 24.565], [6.599, 9.504, 24.616], [1.671, 4.256, 22.791], [2.788, 9.502, 23.08], [4.157, 9.505, 24.554], [0.317, 7.748, 20.174], [8.964, 6.81, 17.552], [0.208, 0.752, 24.191], [9.451, 4.256, 22.611], [5.45, 7.753, 24.189], [2.348, 2.401, 16.96], [0.208, 4.253, 24.192], [5.333, 6.47, 20.408], [0.205, 7.751, 24.195], [0.429, 9.613, 20.85], [1.354, 5.999, 24.615], [8.058, 2.262, 20.902], [1.355, 2.506, 24.608], [1.906, 10.368, 16.656], [2.612, 2.386, 20.991], [4.804, 4.567, 20.523], [2.791, 6.004, 23.083], [8.04, 9.504, 23.093], [4.157, 2.505, 24.553], [8.896, 4.233, 20.323], [6.599, 2.504, 24.612], [10.084, 5.954, 16.013], [2.642, 0.807, 18.995], [8.042, 2.504, 23.091], [0.014, 9.692, 16.98], [2.789, 2.505, 23.078], [3.635, 4.171, 19.043], [7.957, 5.917, 21.051], [9.453, 7.751, 22.61], [0.144, 5.583, 20.438], [3.929, 8.033, 20.315], [8.688, 5.354, 14.301], [4.2, 7.752, 22.601], [4.672, 7.472, 16.705], [8.997, 1.232, 13.146], [10.074, 0.363, 18.515], [1.362, 6.402, 15.222], [1.497, 5.017, 11.369], [1.374, 4.541, 18.14], [2.168, 7.668, 19.679], [7.012, 6.649, 18.296], [5.084, 5.535, 16.936], [6.142, 1.507, 16.996], [0.221, 7.964, 18.004], [7.669, 2.842, 17.062], [2.544, 9.785, 14.203], [4.224, 0.904, 14.088], [0.595, 1.791, 11.697], [8.313, 1.771, 14.805], [9.55, 0.947, 15.983], [4.589, 2.61, 13.539], [6.732, 4.564, 17.555], [4.414, 0.69, 17.04], [6.317, 8.084, 15.903], [5.816, 9.171, 20.427], [4.877, 1.59, 20.249], [7.077, 0.164, 15.913], [0.022, 3.324, 16.913], [0.906, 8.26, 15.333], [5.795, 3.292, 12.122]]}, "run_times": ["melt and quench of 2 cells with the learned potential PET-MAD, 64 runs (171 atoms): 2,318 to 5,538 s each on 4 vCPUs (AMD EPYC, Intel Xeon).", "r²SCAN relaxation, 128 runs (171 atoms): 137 to 704 s each on 16 vCPUs (AMD EPYC, Intel Xeon).", "HSE06 single point, 4 runs (171 atoms): 494 to 1,164 s each on 16 vCPUs (AMD EPYC, Intel Xeon)."]}